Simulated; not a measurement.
{"formula": "AuTeSe4", "space_group": "C2/m", "property": "plasma frequency and Fermi velocity", "method": {"name": "r²SCAN+rVV10", "program": "The DFT code and BoltzTraP2 26.3.1", "known_error": "In our tests on 28 metals, its plasma frequencies missed the measured ones by 13% in the median and were mostly too high, most of all in the magnets Fe and FeSn, at 1.7 and 2.6 times the measured."}, "notes": ["BoltzTraP2 interpolated the bands from 409 irreducible k-points. The sums over the Fermi surface are at 300 K, without spin–orbit coupling. The plasma frequency is Drude's, unscreened. All electrons are taken to have one mean free path λ, which isn't calculated. Correlations that make electrons heavier are left out."], "structure": {"cell": {"a": 12.603, "b": 3.845, "c": 7.713, "beta": 124.34}, "sites": [["Au", "2a", 0, 0, 0], ["Te", "2d", 0, 0.5, 0.5], ["Se", "4i", 0.1712, 0, 0.7929], ["Se", "4i", 0.3497, 0, 0.7586]], "relaxed_in": "r²SCAN+rVV10", "starting_structure": "a calculated one from the Alexandria database"}, "values": {"plasma_frequency_eV": 2.67, "rms_fermi_velocity_1e5_m_per_s": 4.19, "resistivity_times_mean_free_path_1e-16_ohm_m2": 30.4, "lowest_plasma_frequency_eV": 2.07, "highest_plasma_frequency_eV": 3.07, "resistivity_times_mean_free_path_along_best_axis_1e-16_ohm_m2": 23.3, "resistivity_times_mean_free_path_along_worst_axis_1e-16_ohm_m2": 46.9}, "ground_state": {"method": "r²SCAN+rVV10", "program": "dft", "energy_above_hull_meV_per_atom": 104, "magnetic_order": "none"}, "notes_on_the_results": {"notes": ["The plasma frequency is 3.07 eV at 5° from the normal to the bc plane, 2.78 along b and 2.07 at 5° from c, with a root mean square of 2.67. On their own k-mesh, these sums have 0.40 states per eV and atom at the Fermi level.", "The resistivity times λ is 23.3 × 10⁻¹⁶ Ω m² at 5° from the normal to the bc plane, 29.2 along b and 46.9 at 5° from c, with a harmonic mean of 30.4."]}, "run_times": {"this_property": ["r²SCAN+rVV10 single point with band energies, 3 runs (6 atoms, 288 k-points): from 10 s (bands at 409 k-points) to 25 s (bands at 320 k-points) on 16 vCPUs, summing to 47 s.", "BoltzTraP2, band interpolation and Boltzmann transport, 2 runs (6 atoms, 3 bands): 2 s (138 irreducible k-points) and 3 s (409 irreducible k-points) on 4 vCPUs (AMD EPYC).", "Together these used 13 vCPU-minutes."]}}